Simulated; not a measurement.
{"film": "amorphous In–Si oxide (In:Si = 5:1)", "defect": "a proton", "series": "Protons in whole cells of amorphous oxides, from film to film", "method": "Plane-wave PAW DFT in our DFT code, at the one k-point (¼, ¼, ¼) and at the film's own fixed lattice. r²SCAN found the structures, with the middle of a smooth cutoff at 330 eV in the searches and then at 540 eV. HSE06, DD-PBE0 and HISS are single points at those structures, at 510 eV. DD-PBE0 has 1/ε∞ = 0.274 of exact exchange, by the film's calculated ε∞, and HISS is a double range-separated hybrid. An even number of electrons was relaxed without spin, and then tested for a lower magnetic state in r²SCAN, but not in the hybrids. \"HSE06, relaxed\" has each structure converged again in HSE06. The search alone was at the k-point (½, ½, ½). A site is named by the metals about its O in the perfect film. The proton was relaxed from three starts on every O, and from more on the lower ones, with no anneal of the film. The hydride was relaxed in holes throughout the cell, and again about the lowest. A minimum or a hop wasn't kept if its atoms that move over 0.5 Å are 20 or more, and form a chain across the cell, and so join their own images. A glass can relax for good when it's disturbed. So at low or limiting minima the defect was undone and the film relaxed, and any gain of over 0.05 eV was added back there, and at each minimum that is nearer to that film than to the first. That test can miss a gain, so a low site may still owe some of its depth to one. It can also find a gain that a form hadn't taken, which puts that form too high. H⁻ was also searched at a few single sites of the same cell, at (¼, ¼, ¼) and with its hops. The lowest of those forms count too where, after tests for a chain and for a gain, they lie clearly under the others in r²SCAN or in a hybrid's single point. At −1, H was also searched throughout the cell as a hydroxyl beside two electrons that metals trap, mostly by drawing two metals together as the O between them made way, or by making room for a lone pair on any Sn, Sb or Ge. That search was at (¼, ¼, ¼), and passed over any form whose undoing left the glass itself lower. Each such form has its own correction for images. It had no hops, so how fast it arises is unknown. Hops between those minima were then tried in rounds, the likeliest to carry the flow first, by nudged elastic bands or from guessed saddles, and each saddle was converged and relaxed down both sides. It gets the lesser of their gains, and lies no lower than either. A converged elastic band also joins its own ends, at its top, and a low one that failed to was run longer, with twice the images. A band can step over a narrow saddle or a gain, or pass through a minimum or a hop that spans the cell, and so may join its ends too low. The search paired only minima whose O lie within 3.5 Å in the perfect film, and tried at most two hops between two O. But the film can shift two O together, so a last stage also allowed pairs whose O lie further apart, and any hop that was guessed to be low. It tried those that were likely to lower the way across, in up to six rounds. The long-range barrier is the top of the lowest way that was found from a site to its own periodic image, over the cell's lowest site, without the zero-point energy. The diffusivity D is that of one defect in equilibrium on the whole periodic network, as the mean of three axes. The search aims at the lowest way in any direction, so D is often that of one channel, which repeats from cell to cell. Rates are from harmonic transition-state theory with quantum modes and no thermal expansion, times Skodje and Truhlar's tunnelling factor for a parabolic barrier. A prefactor is one saddle's rate divided by exp(−barrier/kT), so it includes the zero-point energy, which the barrier leaves out. Every method's rate has r²SCAN's prefactor, in which any other mode within 15 cm⁻¹ of zero counts as 15. The modes are the whole cell's, at the search's settings. A site's share of the time includes its vibrations' free energy, and a rate from the lowest site counts only for that site's share. Only the sites and saddles that matter most were converged at 540 eV, and have their own hybrids and modes. The rest keep the search's energies, moved as those moved on average, though a hybrid can reorder them by a few tenths of an eV. A step's free energy is never taken as lower than that of either end. Where unconverged minima more than halved D in that way, the weightiest were converged too. A missed hop would make D too low, and a missed deeper site too high. A real film also has rarer and deeper sites than one cell, and other defects that trap, so fewer defects should move more slowly there. A formation energy has the Fermi level at the same method's conduction edge, with the atoms at rest, counts O from ½O₂ and H from ½H₂, and has Kumagai and Oba's correction for a charge's images, as the mean over the cell's converged structures at that charge. The level is the Fermi level at which the lowest forms that were found at the two charges tie, wherever they lie in the cell. It's counted from that edge, so one in the gap is negative. D at the edge is for the Fermi level at the conduction edge, if the proton freely becomes the cell's lowest hydride or, where that was searched, its lowest hydroxyl beside two trapped electrons, which are assumed not to move. It counts H's own three modes in each. A hydride can in fact hop, which may raise it by several decades where the (+1/−1) level is in the gap, while a lower form at −1 would lower it. A metal counts as bonded to O and to H within 2.65 and 2.45 Å for In and 2.15 and 1.95 Å for Si. A bond to O is broken or made if it passes that by 0.15 Å on both sides. Each quantity is over those cells that have it.", "film's_making": "The film is modelled by 6 cubic and periodic cells of 155 atoms, with no surface and no hydrogen of their own. They're fully oxidised (In at +3, Si at +4), so no cation dopes them, and they have no carriers. A learned potential cooled each from a melt, at 30 K/ps from 1,900 to 700 K, at no pressure. Its cations began mixed at random, and cells so small can't show whether they would separate. r²SCAN relaxed the cells to zero pressure, though a cube keeps a shear stress, mostly of 1 to 2 GPa, and aged them: it put a vacancy (neutral, and +2) or a proton at each O, or a hydride beside each metal atom, relaxed, undid that and relaxed again, and kept forms that were over 0.04 eV lower with no O–O or metal–metal bond. A wider search can still find lower ones. A sputtered or ALD film isn't made so, and its structure may differ.", "known_errors": {"sites": "The following tests are of the same methods in amorphous In–Ga–Zn oxides, and not in this film. In six cells of different compositions, r²SCAN's search for the proton went on with more starts at every O and about 70% more hops, which lowered the lowest site in one, by 0.06 eV. An anneal by a learned potential, of 32 ps at up to 900 K, then led to a deeper site in two, by 0.12 and 0.18 eV (9 and 15% of the long-range barrier), or in all six, by up to 0.5, if changes that span the cell count. None of those cells was of lowered density. Some of a site's depth in a hybrid may be a gain of the film's that r²SCAN lacks. The remaining tests were of defects at single sites in such films. Forms in five compositions were relaxed again in cells eight times as large, in r²SCAN at the lower cutoff and with no new search. Some bare vacancies then gave their electrons to the band, and fell by 0.4 to 1.5 eV (30% of r²SCAN's gap or more), so the small cell can hold forms that a film wouldn't. They were all three neutral ones whose filled level lay within 0.3 eV of the conduction edge, three of 13 from there to 0.7, and seven of nine at +1 within 0.6, but none of 13 deeper forms. With electrons kept at the defect, 39 levels moved by 0.05 eV (root mean square; 4% of that gap), and 81 formation energies by 0.06, but 20 others, in which more than five atoms move over 0.5 Å, by 0.18 (15%). At the same structures, 16 r²SCAN levels differed in VASP by 0.04 eV, and 40 formation energies by 0.07 (root mean squares; 3 and 5% of the gap). From each method's conduction edge, 29 levels lay on average 0.57 eV higher in r²SCAN than in the RPA with G₀W₀'s edge, and 0.40 higher in HSE06 (19 and 14% of G₀W₀'s gap). DD-PBE0's and HISS's differed from the RPA's by 2 and 5% of it (root mean squares), though their gaps are 17% wider. Those tests were made before the hydroxyl was searched at −1. With about twice the starts its energy stayed within 0.05 eV at 17 of 24 sites, fell at six, by up to 0.3 eV (about 25% of r²SCAN's gap), and rose at one, by 0.4. A site then also starts from the whole cell's other minima, which lowered about one in eight, by a median of 0.3 eV and up to 1.2. Others may be missed by as much. In cells eight times as large, 20 forms with two electrons trapped beside one H were relaxed again too. Five of the nine whose filled level lay over r²SCAN's conduction edge or within 0.3 eV of it gave them to the band, but none of 11 deeper ones. With their electrons kept, their levels moved by 0.05 eV (root mean square; 3% of r²SCAN's gap). With the hydroxyl, 13 r²SCAN levels differed in VASP by 0.02 eV (2% of the gap), and 11 lay on average 0.57 eV over the RPA's, HSE06's 0.36 over, DD-PBE0's 0.04 under and HISS's 0.06 over (19, 12, 1 and 2% of G₀W₀'s gap). The correction for images puts its whole charge at the H, which by a model of two point charges lowers its level by about 0.02 eV.", "diffusion": "The following tests are of the same methods in amorphous In–Ga–Zn oxides, and not in this film. In six cells of different compositions, r²SCAN's search went on with more starts at every O and about 70% more hops, but within its limits on which minima it pairs. That moved the barrier by at most 0.04 eV (3%), and D at 300 °C by at most 0.4 of a decade. An anneal by a learned potential, of 32 ps at up to 900 K, then led to a deeper site in two, by 0.12 and 0.18 eV (9 and 15% of the barrier, and about a decade in D), or in all six, by up to 0.5, if changes that span the cell count. In 14 cells the lowest site and the two weightiest saddles were converged again in a cell eight times as large, in r²SCAN at the lower cutoff and with no new search. The heights of 27 saddles moved by 0.12 eV (root mean square; 9% of the mean barrier), and by up to 0.3, while 1 didn't converge. None of those cells was of lowered density. Some of a site's depth in a hybrid may be a gain of the film's that r²SCAN lacks. The remaining tests were of single hops in such films. At the full cutoff and with opposite finite differences, 12 hops' r²SCAN prefactors moved by 0.08 of a decade (root mean square; 20%), but the harmonic approximation itself wasn't tested. At the same structures, 31 r²SCAN barriers differed in VASP by 0.05 eV (root mean square; 6%). Against the RPA at the same structures, 36 barriers of defects with H were on average 12% lower in r²SCAN, and 7 to 8% in HSE06 and DD-PBE0, while HISS's scattered by 12%. For 24 of bare vacancies, the root mean square difference was 5% in HSE06 and DD-PBE0, 10% in r²SCAN and 14% in HISS."}, "lab_check": {"sites": "Nothing that this method gives for defects in this film has been checked against measurements. Against six measured amorphous oxides with Sn or Mg, HSE06's gaps were on average 31% too narrow, and HISS's and DD-PBE0's 12 and 15% off (root mean squares). What follows is of the same method in oxides of In, Ga and Zn alone. We found no measured thermodynamic level or formation energy of this defect in an amorphous film, so those and their trends with composition are unchecked. r²SCAN and HSE06 make H a shallow donor in crystalline ZnO, In₂O₃ and β-Ga₂O₃, as H or muonium is observed to be, while DD-PBE0 and HISS put its (+1/−1) level 0.3 eV under β-Ga₂O₃'s conduction edge. In dense amorphous InGaZnO₄ each method makes the lowest H⁺ stabler than the lowest H⁻ up to the conduction edge, in all eight cells, and in HSE06 no neutral atom was stable at any of 58 sites, as measured carriers and muons imply. A hydroxyl beside two trapped electrons, which was searched after that check, is stabler than the cell's lowest H⁺ at the edge in one of them in DD-PBE0 and HISS, and in none in r²SCAN or HSE06. With no bar set, H⁻'s filled level there (at the 50 or so sites where it stood out from the valence band) was on average 27% shallower in HSE06 than a measured state that grows with H but may be OH's, and 3 to 6% deeper in HISS and DD-PBE0. Five of hydrogen's harmonic wavenumbers in crystalline ZnO and In₂O₃ were 5.3% from measured ones in r²SCAN (root mean square, with the stretches' anharmonicity taken out), which just misses our bar of 5%. HSE06's gap of amorphous InGaZnO₄ is 21% under measured ones, and DD-PBE0's and HISS's are 8 to 9% over.", "diffusion": "Nothing that this method gives for defects in this film has been checked against measurements. Against six measured amorphous oxides with Sn or Mg, HSE06's gaps were on average 31% too narrow, and HISS's and DD-PBE0's 12 and 15% off (root mean squares). What follows is of the same method in oxides of In, Ga and Zn alone. For H⁺ in crystalline In₂O₃, HSE06's diffusivity at 450 °C was 6 times the measured one, within our bar of 30 times, but its activation energy was 44% (0.21 eV) too high, which misses our bar of 25%. In amorphous InGaZnO₄, HSE06's diffusivity (a geometric mean of eight cells) was off from four measured ones by a factor of 12 (from the logarithms' root mean square), within the bar of 30, being about 12 times too low at 100 °C and 19 times too high at 400. Its activation energy was 54% (0.44 eV) over the slope through those four, which misses the bar of 25%, and the other methods' were 46 to 68% over. The search was widened after the first comparison, in which HSE06 had a factor of 14 and 61%. The four are from one study, by way of a later paper's figure, of films rich in H whose ratio we took to be 1:1:1, and don't lie on one line: deuterium's slope up to 200 °C is 0.89 eV, and H's from 300 °C is 1.29. In crystalline ZnO, where we set no bar as measured slopes disagree, HSE06's diffusivity at 300 °C was about 85 times two measured ones, which traps may lower. Models of films' anneals and transistors' drift that were built on like calculations have missed their tests against measurements."}, "density_g/cm³": 6.14, "cells": 6, "the level (+1/−1) between a cell's lowest forms, with H⁻ alone at −1, from the conduction edge, in eV": {"cells": 6, "mean": {"r²SCAN": 1.12, "HSE06": 1.01, "DD-PBE0": 0.61, "HISS": 0.66, "HSE06, relaxed": 0.97}, "standard_deviation": {"r²SCAN": 0.14, "HSE06": 0.15, "DD-PBE0": 0.14, "HISS": 0.13, "HSE06, relaxed": 0.15}, "least": {"r²SCAN": 0.94, "HSE06": 0.78, "DD-PBE0": 0.41, "HISS": 0.49, "HSE06, relaxed": 0.74}, "most": {"r²SCAN": 1.28, "HSE06": 1.19, "DD-PBE0": 0.79, "HISS": 0.8, "HSE06, relaxed": 1.15}}, "the level (+1/−1) between a cell's lowest forms, with the lower of H⁻ and a hydroxyl beside two trapped electrons, from the conduction edge, in eV": {"cells": 6, "mean": {"r²SCAN": 0.72, "HSE06": 0.56, "DD-PBE0": 0.19, "HISS": 0.29, "HSE06, relaxed": 0.53}, "standard_deviation": {"r²SCAN": 0.09, "HSE06": 0.1, "DD-PBE0": 0.09, "HISS": 0.07, "HSE06, relaxed": 0.1}, "least": {"r²SCAN": 0.6, "HSE06": 0.4, "DD-PBE0": 0.03, "HISS": 0.2, "HSE06, relaxed": 0.36}, "most": {"r²SCAN": 0.82, "HSE06": 0.67, "DD-PBE0": 0.3, "HISS": 0.38, "HSE06, relaxed": 0.63}, "note": "In 2 of those cells it rests on a trap that is shallow in r²SCAN, and half or more of such forms ionised in a larger cell of an In–Ga–Zn oxide."}, "a cell's lowest formation energy at charge +1, with the Fermi level at the conduction edge, in eV": {"cells": 6, "mean": {"r²SCAN": -1.44, "HSE06": -1.34, "DD-PBE0": -0.96, "HISS": -1.06, "HSE06, relaxed": -1.3}, "standard_deviation": {"r²SCAN": 0.1, "HSE06": 0.15, "DD-PBE0": 0.16, "HISS": 0.2, "HSE06, relaxed": 0.16}, "least": {"r²SCAN": -1.59, "HSE06": -1.54, "DD-PBE0": -1.17, "HISS": -1.3, "HSE06, relaxed": -1.53}, "most": {"r²SCAN": -1.33, "HSE06": -1.17, "DD-PBE0": -0.78, "HISS": -0.8, "HSE06, relaxed": -1.14}}, "a cell's lowest formation energy at charge −1 as H⁻, with the Fermi level at the conduction edge, in eV": {"cells": 6, "mean": {"r²SCAN": 0.81, "HSE06": 0.67, "DD-PBE0": 0.26, "HISS": 0.25, "HSE06, relaxed": 0.63}, "standard_deviation": {"r²SCAN": 0.29, "HSE06": 0.33, "DD-PBE0": 0.32, "HISS": 0.31, "HSE06, relaxed": 0.34}, "least": {"r²SCAN": 0.42, "HSE06": 0.23, "DD-PBE0": -0.14, "HISS": -0.02, "HSE06, relaxed": 0.18}, "most": {"r²SCAN": 1.23, "HSE06": 1.21, "DD-PBE0": 0.8, "HISS": 0.81, "HSE06, relaxed": 1.17}}, "the long-range barrier at charge +1, in eV": {"cells": 6, "mean": {"r²SCAN": 1.36, "HSE06": 1.38, "DD-PBE0": 1.4, "HISS": 1.5, "HSE06, relaxed": 1.38}, "standard_deviation": {"r²SCAN": 0.18, "HSE06": 0.19, "DD-PBE0": 0.18, "HISS": 0.17, "HSE06, relaxed": 0.19}, "least": {"r²SCAN": 1.18, "HSE06": 1.17, "DD-PBE0": 1.2, "HISS": 1.34, "HSE06, relaxed": 1.18}, "most": {"r²SCAN": 1.62, "HSE06": 1.69, "DD-PBE0": 1.71, "HISS": 1.81, "HSE06, relaxed": 1.71}}, "D's activation energy from 100 to 400 °C, in eV": {"cells": 6, "mean": {"r²SCAN": 1.3, "HSE06": 1.31, "DD-PBE0": 1.32, "HISS": 1.41, "HSE06, relaxed": 1.33}, "standard_deviation": {"r²SCAN": 0.17, "HSE06": 0.18, "DD-PBE0": 0.18, "HISS": 0.16, "HSE06, relaxed": 0.18}, "least": {"r²SCAN": 1.09, "HSE06": 1.08, "DD-PBE0": 1.09, "HISS": 1.21, "HSE06, relaxed": 1.12}, "most": {"r²SCAN": 1.53, "HSE06": 1.55, "DD-PBE0": 1.56, "HISS": 1.63, "HSE06, relaxed": 1.58}}, "the formation energy at charge +1 at the top of the lowest way of hops across a cell, with the Fermi level at the conduction edge, in eV": {"cells": 6, "mean": {"r²SCAN": -0.08, "HSE06": 0.04, "DD-PBE0": 0.43, "HISS": 0.44, "HSE06, relaxed": 0.07}, "standard_deviation": {"r²SCAN": 0.13, "HSE06": 0.13, "DD-PBE0": 0.13, "HISS": 0.15, "HSE06, relaxed": 0.12}, "least": {"r²SCAN": -0.3, "HSE06": -0.18, "DD-PBE0": 0.21, "HISS": 0.19, "HSE06, relaxed": -0.14}, "most": {"r²SCAN": 0.06, "HSE06": 0.15, "DD-PBE0": 0.54, "HISS": 0.55, "HSE06, relaxed": 0.18}}, "log10 of D, in cm²/s, at 100 °C": {"cells": 6, "mean": {"r²SCAN": -19.0, "HSE06": -19.2, "DD-PBE0": -19.3, "HISS": -20.3, "HSE06, relaxed": -19.3}, "standard_deviation": {"r²SCAN": 2.0, "HSE06": 2.2, "DD-PBE0": 2.3, "HISS": 2.4, "HSE06, relaxed": 2.2}}, "log10 of D, in cm²/s, at 200 °C": {"cells": 6, "mean": {"r²SCAN": -15.3, "HSE06": -15.4, "DD-PBE0": -15.5, "HISS": -16.3, "HSE06, relaxed": -15.5}, "standard_deviation": {"r²SCAN": 1.5, "HSE06": 1.7, "DD-PBE0": 1.8, "HISS": 2.0, "HSE06, relaxed": 1.7}}, "log10 of D, in cm²/s, at 300 °C": {"cells": 6, "mean": {"r²SCAN": -12.9, "HSE06": -13.0, "DD-PBE0": -13.0, "HISS": -13.7, "HSE06, relaxed": -13.0}, "standard_deviation": {"r²SCAN": 1.2, "HSE06": 1.4, "DD-PBE0": 1.5, "HISS": 1.7, "HSE06, relaxed": 1.4}}, "log10 of D, in cm²/s, at 400 °C": {"cells": 6, "mean": {"r²SCAN": -11.2, "HSE06": -11.2, "DD-PBE0": -11.3, "HISS": -11.8, "HSE06, relaxed": -11.3}, "standard_deviation": {"r²SCAN": 1.0, "HSE06": 1.2, "DD-PBE0": 1.2, "HISS": 1.5, "HSE06, relaxed": 1.2}}, "log10 of D at the edge, in cm²/s, at 100 °C": {"cells": 6, "mean": {"r²SCAN": -19.0, "HSE06": -19.2, "DD-PBE0": -19.3, "HISS": -20.3, "HSE06, relaxed": -19.3}, "standard_deviation": {"r²SCAN": 2.0, "HSE06": 2.2, "DD-PBE0": 2.3, "HISS": 2.4, "HSE06, relaxed": 2.2}}, "log10 of D at the edge, in cm²/s, at 200 °C": {"cells": 6, "mean": {"r²SCAN": -15.3, "HSE06": -15.4, "DD-PBE0": -15.5, "HISS": -16.3, "HSE06, relaxed": -15.5}, "standard_deviation": {"r²SCAN": 1.5, "HSE06": 1.7, "DD-PBE0": 1.8, "HISS": 2.0, "HSE06, relaxed": 1.7}}, "log10 of D at the edge, in cm²/s, at 300 °C": {"cells": 6, "mean": {"r²SCAN": -12.9, "HSE06": -13.0, "DD-PBE0": -13.0, "HISS": -13.7, "HSE06, relaxed": -13.0}, "standard_deviation": {"r²SCAN": 1.2, "HSE06": 1.4, "DD-PBE0": 1.5, "HISS": 1.7, "HSE06, relaxed": 1.4}}, "log10 of D at the edge, in cm²/s, at 400 °C": {"cells": 6, "mean": {"r²SCAN": -11.2, "HSE06": -11.2, "DD-PBE0": -11.3, "HISS": -11.8, "HSE06, relaxed": -11.3}, "standard_deviation": {"r²SCAN": 1.0, "HSE06": 1.2, "DD-PBE0": 1.2, "HISS": 1.5, "HSE06, relaxed": 1.2}}, "r²SCAN's_energy_at_charge_+1,_over_its_cell's_mean,_by_the_metals_about_the_O_eV": {"In3": "-0.40, with a standard deviation of 0.29 over the 137 of 137 such O that have a value", "InSi": "-0.04, with a standard deviation of 0.36 over the 13 of 13 such O that have a value", "In4": "0.01, with a standard deviation of 0.34 over the 200 of 202 such O that have a value", "In2Si": "0.25, with a standard deviation of 0.35 over the 153 of 189 such O that have a value", "In3Si": "0.83, with a standard deviation of 0.40 over the 13 of 16 such O that have a value"}}